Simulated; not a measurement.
{"series": "Core levels after adsorption of ammonia and the methylamines on bare W(110)", "what_changes": "the number of methyl groups", "about": "These values are gathered from the members' own records, and the series may have further members that aren't given here. A pair of members is compared in the methods that have both. The methods disagree on it if two put it in opposite orders, each by more than any stated margin, and it's otherwise too close to tell if one is within that margin. Signs are counted likewise. A percentage is null where the mean size is within the margin. Agreement between methods doesn't show that they're right.", "quantities": [{"quantity": "N 1s binding energy from the Fermi level, in eV", "methods_and_checks": ["Plane-wave PAW DFT in VASP 6.6.1, as the difference of total energies with and without a core hole, corrected on a surface for the hole's periodic images. Each functional takes the same structure, which r²SCAN+rVV10 in our DFT code relaxed, mostly from a learned potential's proposal. Each element's binding energies are tied to one measured line, so the functionals' agreement on their size shows little, and it's their changes between members that test them. The runs have a frozen core, and on our test molecules r²SCAN's 2p shifts of Al, Si, P and S were on average 6 to 7% larger than all-electron PySCF's, by up to 0.6 eV, and some metals' were off by as large a share or more. A small shift whose initial- and final-state parts nearly cancel can be off by a larger one. A member with unlike atoms of an element gives the sort that its note names. Unless the quantity names an element, that atom can be of another element from one member to the next, as the one that binds comes first. Outside metals each face has its own zero, its vacuum level, so a change of binding energy between faces includes that of their potentials, and spectra wouldn't show it as it stands. Members can differ in their site and coverage, and their own records have the known errors."], "members": [{"member": "NH3", "note": "1s of N in NH3, bonded to 3 H, and to W of the surface; its sort is unchecked against measurements", "r²SCAN": 400.18, "RPBE": 400.18, "PBEsol": 400.15}, {"member": "HNMe2", "note": "1s of N in HNMe2, bonded to H and 2 C, and to W of the surface; its sort is unchecked against measurements", "r²SCAN": 400.08, "RPBE": 400.13, "PBEsol": 400.16}, {"member": "NMe3", "note": "1s of N in NMe3, bonded to 3 C, and to W of the surface; its sort is unchecked against measurements", "r²SCAN": 400.32, "RPBE": 400.36, "PBEsol": 400.44}], "agreement": {"margin": 0.1, "all methods": {"on_each_member's_sign": {"agree": 3, "disagree": 0}, "on_each_pair's_order": {"agree": 2, "disagree": 0, "too_close_to_tell": 1}}, "RPBE against r²SCAN": {"on_each_member's_sign": {"agree": 3, "disagree": 0}, "on_each_pair's_order": {"agree": 2, "disagree": 0, "too_close_to_tell": 1}, "mean_difference": 0.03, "mean_absolute_difference_as_percent_of_the_mean_size": 0.0, "mean_absolute_difference_in_changes_between_members_as_percent_of_their_mean_size": 20.8}, "PBEsol against r²SCAN": {"on_each_member's_sign": {"agree": 3, "disagree": 0}, "on_each_pair's_order": {"agree": 2, "disagree": 0, "too_close_to_tell": 1}, "mean_difference": 0.0567, "mean_absolute_difference_as_percent_of_the_mean_size": 0.0, "mean_absolute_difference_in_changes_between_members_as_percent_of_their_mean_size": 62.5}}}, {"quantity": "shift of the named atom's line from the free molecule's, in eV", "methods_and_checks": ["Plane-wave PAW DFT in VASP 6.6.1, as the difference of total energies with and without a core hole, corrected on a surface for the hole's periodic images. Each functional takes the same structure, which r²SCAN+rVV10 in our DFT code relaxed, mostly from a learned potential's proposal. Each element's binding energies are tied to one measured line, so the functionals' agreement on their size shows little, and it's their changes between members that test them. The runs have a frozen core, and on our test molecules r²SCAN's 2p shifts of Al, Si, P and S were on average 6 to 7% larger than all-electron PySCF's, by up to 0.6 eV, and some metals' were off by as large a share or more. A small shift whose initial- and final-state parts nearly cancel can be off by a larger one. A member with unlike atoms of an element gives the sort that its note names. Unless the quantity names an element, that atom can be of another element from one member to the next, as the one that binds comes first. Outside metals each face has its own zero, its vacuum level, so a change of binding energy between faces includes that of their potentials, and spectra wouldn't show it as it stands. Members can differ in their site and coverage, and their own records have the known errors."], "members": [{"member": "NH3", "note": "1s of N in NH3, bonded to 3 H, and to W of the surface; counted from free NH3's N bonded to 3 H; its sort is unchecked against measurements", "r²SCAN": -0.42, "RPBE": -0.66, "PBEsol": -0.45}, {"member": "HNMe2", "note": "1s of N in HNMe2, bonded to H and 2 C, and to W of the surface; counted from free HNMe2's N bonded to H and 2 C; its sort is unchecked against measurements", "r²SCAN": 0.13, "RPBE": -0.03, "PBEsol": 0.11}, {"member": "NMe3", "note": "1s of N in NMe3, bonded to 3 C, and to W of the surface; counted from free NMe3's N bonded to 3 C; its sort is unchecked against measurements", "r²SCAN": 0.48, "RPBE": 0.31, "PBEsol": 0.44}], "agreement": {"margin": 0.1, "all methods": {"on_each_member's_sign": {"agree": 2, "disagree": 0, "too_close_to_tell": 1}, "on_each_pair's_order": {"agree": 3, "disagree": 0}}, "RPBE against r²SCAN": {"on_each_member's_sign": {"agree": 2, "disagree": 0, "too_close_to_tell": 1}, "on_each_pair's_order": {"agree": 3, "disagree": 0}, "mean_difference": -0.19, "mean_absolute_difference_as_percent_of_the_mean_size": 55.3, "mean_absolute_difference_in_changes_between_members_as_percent_of_their_mean_size": 8.9}, "PBEsol against r²SCAN": {"on_each_member's_sign": {"agree": 3, "disagree": 0}, "on_each_pair's_order": {"agree": 3, "disagree": 0}, "mean_difference": -0.03, "mean_absolute_difference_as_percent_of_the_mean_size": 8.7, "mean_absolute_difference_in_changes_between_members_as_percent_of_their_mean_size": 2.2}}}, {"quantity": "shift from the substrate's own line, of a surface atom that the species has changed, in eV", "methods_and_checks": ["Plane-wave PAW DFT in VASP 6.6.1, as the difference of total energies with and without a core hole, corrected on a surface for the hole's periodic images. Each functional takes the same structure, which r²SCAN+rVV10 in our DFT code relaxed, mostly from a learned potential's proposal. Each element's binding energies are tied to one measured line, so the functionals' agreement on their size shows little, and it's their changes between members that test them. The runs have a frozen core, and on our test molecules r²SCAN's 2p shifts of Al, Si, P and S were on average 6 to 7% larger than all-electron PySCF's, by up to 0.6 eV, and some metals' were off by as large a share or more. A small shift whose initial- and final-state parts nearly cancel can be off by a larger one. A member with unlike atoms of an element gives the sort that its note names. Unless the quantity names an element, that atom can be of another element from one member to the next, as the one that binds comes first. Outside metals each face has its own zero, its vacuum level, so a change of binding energy between faces includes that of their potentials, and spectra wouldn't show it as it stands. Members can differ in their site and coverage, and their own records have the known errors."], "members": [{"member": "NH3", "note": "4f7/2 of surface W bonded to 10 W, and to N of the species; its sort is unchecked against measurements", "r²SCAN": -0.05, "RPBE": -0.06, "PBEsol": -0.05}, {"member": "HNMe2", "note": "4f7/2 of surface W bonded to 10 W, and to N of the species; its sort is unchecked against measurements", "r²SCAN": -0.06, "RPBE": -0.07, "PBEsol": -0.06}, {"member": "NMe3", "note": "4f7/2 of surface W bonded to 10 W, and to N of the species; its sort is unchecked against measurements", "r²SCAN": -0.08, "RPBE": -0.08, "PBEsol": -0.07}], "agreement": {"margin": 0.1, "all methods": {"on_each_member's_sign": {"agree": 0, "disagree": 0, "too_close_to_tell": 3}, "on_each_pair's_order": {"agree": 0, "disagree": 0, "too_close_to_tell": 3}}, "RPBE against r²SCAN": {"on_each_member's_sign": {"agree": 0, "disagree": 0, "too_close_to_tell": 3}, "on_each_pair's_order": {"agree": 0, "disagree": 0, "too_close_to_tell": 3}, "mean_difference": -0.00667, "mean_absolute_difference_as_percent_of_the_mean_size": null, "mean_absolute_difference_in_changes_between_members_as_percent_of_their_mean_size": null}, "PBEsol against r²SCAN": {"on_each_member's_sign": {"agree": 0, "disagree": 0, "too_close_to_tell": 3}, "on_each_pair's_order": {"agree": 0, "disagree": 0, "too_close_to_tell": 3}, "mean_difference": 0.00333, "mean_absolute_difference_as_percent_of_the_mean_size": null, "mean_absolute_difference_in_changes_between_members_as_percent_of_their_mean_size": null}}}, {"quantity": "C 1s binding energy from the Fermi level, in eV", "methods_and_checks": ["Plane-wave PAW DFT in VASP 6.6.1, as the difference of total energies with and without a core hole, corrected on a surface for the hole's periodic images. Each functional takes the same structure, which r²SCAN+rVV10 in our DFT code relaxed, mostly from a learned potential's proposal. Each element's binding energies are tied to one measured line, so the functionals' agreement on their size shows little, and it's their changes between members that test them. The runs have a frozen core, and on our test molecules r²SCAN's 2p shifts of Al, Si, P and S were on average 6 to 7% larger than all-electron PySCF's, by up to 0.6 eV, and some metals' were off by as large a share or more. A small shift whose initial- and final-state parts nearly cancel can be off by a larger one. A member with unlike atoms of an element gives the sort that its note names. Unless the quantity names an element, that atom can be of another element from one member to the next, as the one that binds comes first. Outside metals each face has its own zero, its vacuum level, so a change of binding energy between faces includes that of their potentials, and spectra wouldn't show it as it stands. Members can differ in their site and coverage, and their own records have the known errors."], "members": [{"member": "HNMe2", "note": "1s of C in HNMe2, bonded to 3 H and N; its sort is unchecked against measurements", "r²SCAN": 285.76, "RPBE": 285.75, "PBEsol": 285.68}, {"member": "NMe3", "note": "1s of C in NMe3, bonded to 3 H and N; its sort is unchecked against measurements", "r²SCAN": 285.68, "RPBE": 285.67, "PBEsol": 285.6}], "agreement": {"margin": 0.1, "all methods": {"on_each_member's_sign": {"agree": 2, "disagree": 0}, "on_each_pair's_order": {"agree": 0, "disagree": 0, "too_close_to_tell": 1}}, "RPBE against r²SCAN": {"on_each_member's_sign": {"agree": 2, "disagree": 0}, "on_each_pair's_order": {"agree": 0, "disagree": 0, "too_close_to_tell": 1}, "mean_difference": -0.01, "mean_absolute_difference_as_percent_of_the_mean_size": 0.0, "mean_absolute_difference_in_changes_between_members_as_percent_of_their_mean_size": null}, "PBEsol against r²SCAN": {"on_each_member's_sign": {"agree": 2, "disagree": 0}, "on_each_pair's_order": {"agree": 0, "disagree": 0, "too_close_to_tell": 1}, "mean_difference": -0.08, "mean_absolute_difference_as_percent_of_the_mean_size": 0.0, "mean_absolute_difference_in_changes_between_members_as_percent_of_their_mean_size": null}}}]}